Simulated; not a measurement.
{"formula": "Ba2CaLaTe4", "space_group": "P2/m", "property": "relaxed structure and formation energy", "method": {"name": "r²SCAN+rVV10", "program": "dft"}, "notes": ["A learned potential took the relaxation's first steps, and DFT finished it. No distortion of lower symmetry was looked for, except any that an order of spins or orbitals brings, so the crystal may be unstable against one.", "The values with spin–orbit coupling rest on a further run, with no atom moved. All the others leave it out.", "The hull is built from a list of measured and predicted phases of these elements, in the same method. Most of those were relaxed by a learned potential and then loosely by DFT, which in a few left the potential's cell as it was.", "The states at the Fermi level are averaged over about 0.1 eV.", "A label such as Ba1 counts that element's sites, in the structure's order.", "The formation energy is relative to bcc Ba, fcc Ca, double hcp La and trigonal Te.", "Our list of phases has no other structure of this formula, so none was compared."], "values": {"formation_energy_eV_per_atom": -1.967, "energy_above_hull_meV_per_atom": 32, "cohesive_energy_eV_per_atom": 4.58, "band_gap_eV": 0.0, "states_at_fermi_level_per_eV_per_atom": 0.3, "unenhanced_sommerfeld_coefficient_mJ_per_K2_per_mol_of_atoms": 0.71, "density_g_per_cm3": 5.35, "volume_Å3_per_atom": 37.41, "magnetic_order": "none", "formation_energy_with_spin_orbit_eV_per_atom": -1.96, "band_gap_with_spin_orbit_eV": 0.0, "states_at_fermi_level_with_spin_orbit_per_eV_per_atom": 0.3, "dimensions_of_bonding": 3, "is_polar": false, "nearest_neighbours_Å": {"Ca–Te": 3.22, "La–Te": 3.25, "Ba–Te": 3.44}, "neighbours": {"Ba1": "6 Te (4 at 3.44 and 2 at 3.45 Å) [BaTe₆ octahedron, angles 85 to 95°]", "Ba2": "6 Te at 3.47 Å [BaTe₆ octahedron, angles 85 to 95°]", "Ca": "6 Te (4 at 3.22 and 2 at 3.23 Å) [CaTe₆ octahedron, angles 86 to 94°]", "La": "6 Te (2 at 3.25 and 4 at 3.26 Å) [LaTe₆ octahedron, angles 86 to 94°]", "Te1": "2 Ca at 3.22 Å, 1 La at 3.25 Å and 3 Ba (1 at 3.45 and 2 at 3.47 Å)", "Te2": "1 Ca at 3.23 Å, 2 La at 3.26 Å and 3 Ba (2 at 3.44 and 1 at 3.47 Å)"}, "lowest_mixture_of_other_formulas": [{"formula": "BaTe", "space_group": "Fm-3m", "share_of_atoms": 0.5, "formation_energy_eV_per_atom": -2.114, "structure_is_from": "the Materials Project"}, {"formula": "CaTe", "space_group": "Fm-3m", "share_of_atoms": 0.25, "formation_energy_eV_per_atom": -1.927, "structure_is_from": "the Materials Project"}, {"formula": "LaTe", "space_group": "Fm-3m", "share_of_atoms": 0.25, "formation_energy_eV_per_atom": -1.842, "structure_is_from": "the Materials Project"}], "energy_above_that_mixture_meV_per_atom": 32}, "structure": {"cell": {"a": 8.147, "b": 4.7, "c": 8.276, "beta": 109.18}, "sites": [["Ba", "1a", 0, 0, 0], ["Ba", "1e", 0.5, 0.5, 0], ["Ca", "1f", 0, 0.5, 0.5], ["La", "1g", 0.5, 0, 0.5], ["Te", "2m", 0.2391, 0, 0.7248], ["Te", "2n", 0.2545, 0.5, 0.2723]], "relaxed_in": "r²SCAN+rVV10", "before_relaxation": {"source": "a calculated one from the Alexandria database", "space_group": "P2/m", "cell": {"a": 8.212, "b": 4.74, "c": 8.335, "beta": 109.22}, "sites": [["Ba", "1a", 0, 0, 0], ["Ba", "1e", 0.5, 0.5, 0], ["Ca", "1f", 0, 0.5, 0.5], ["La", "1g", 0.5, 0, 0.5], ["Te", "2m", 0.2394, 0, 0.7235], ["Te", "2n", 0.2561, 0.5, 0.274]]}}, "notes_on_the_results": {"notes": ["Through its 6 Te, Ba1 shares edges with 6 Ba, 4 Ca and 2 La, and corners with 6 La. Through its 6 Te, Ba2 shares edges with 6 Ba, 2 Ca and 4 La, and corners with 6 Ca. Through its 6 Te, Ca shares edges with 6 Ba, 2 Ca and 4 La, and corners with 6 Ba. Through its 6 Te, La shares edges with 6 Ba, 4 Ca and 2 La, and corners with 6 Ba.", "No lower state came from starting with parallel or opposed spins. The first, coarse run had moments, which died in the relaxation."], "on_the_method": {"known_error": "On compounds with a large volume per atom in our tests, it missed measured formation enthalpies by 0.06 eV per atom and volumes by 1.7% on average. Its competing phases and elements may have used any of our builds. Put on one zero, their energies agreed within 0.13 meV per atom in nine of ten, but about one magnetic run in fifty ended in another state."}}, "run_times": {"relaxation_and_ground_state": ["The learned potential PET-MAD, first guess at the structure, which DFT may not use (8 atoms): 10 s on 4 vCPUs (AMD EPYC).", "r²SCAN+rVV10 single point, 4 runs (8 atoms): from 8 s (120 k-points, light settings) to 21 s (32 k-points, spin-polarised) on 4 vCPUs (AMD EPYC), summing to 58 s.", "r²SCAN+rVV10 single point, 7 runs (spin-polarised, light settings): from 9 s (8 atoms, 120 k-points) to 17 s (16 atoms, 60 k-points) on 16 vCPUs (AMD EPYC), summing to 87 s.", "r²SCAN+rVV10 relaxation, 3 runs (8 atoms): from 20 s to 26 s (both of those: 120 k-points, spin-polarised, 5 steps) on 16 vCPUs (AMD EPYC), summing to 70 s.", "r²SCAN+rVV10 single point with band energies (8 atoms, 144 k-points, bands at 236 k-points): 16 s on 16 vCPUs (AMD EPYC).", "r²SCAN+rVV10 single point with density of states (8 atoms, 54 k-points, 432-point k-mesh for the density of states): 11 s on 16 vCPUs (AMD EPYC).", "r²SCAN+rVV10+SOC single point with density of states (8 atoms, 54 k-points, 432-point k-mesh for the density of states): 44 s on 16 vCPUs (AMD EPYC).", "Together these used 65 vCPU-minutes."]}}